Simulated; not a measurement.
{"film": "amorphous InGaZnO₄ of low density (5.53 g/cm³)", "defect": "one added H", "method": "Plane-wave PAW DFT in VASP 6.6.1, with the potentials In_d, Ga_d_GW, Zn, O and H, at 450 eV, in a periodic amorphous cell of about 72 metal atoms, made self-consistent at the one k-point (¼, ¼, ¼). Each run begins with a rough one in PBEsol, which in a charged cell gives a BRMIX warning, as it starts from neutral atoms. Every run is a single point at a structure that r²SCAN relaxed in our DFT code, in a cell that a learned potential had quenched. A defect's structure is a minimum from a search about one site. It needn't be the lowest there, nor its charge the stable one. The cell has one defect for about 100 O, and a uniform background cancels any charge. Its O are matched to the perfect film's by the least movement, which also names any vacant site, and a distance from the defect is from the nearest of that site and its H. The O K edge is the absorption of X-rays by one O's 1s electron, in the dipole approximation, as the mean of three polarisations. The cell is made self-consistent, without spin, with a whole 1s electron or half of one taken from that O and from the cell, in the meta-GGA r²SCAN or LAK. With that density held, the empty levels are found at four special k-points. A line's energy is its level, plus the cost in total energy of the whole hole in the same functional, plus one constant for each method, which puts crystalline ZnO's highest peak at 537.6 eV, the median of seven published spectra, which span 1.1 eV. Lines are Gaussians, 1 eV wide at half height, and there are no vibrations or excitations of a second electron. Everything is for 528 to 548 eV. The edge is where the cross-section first reaches 0.25 Mb, the mean energy is weighted by it, and a peak is a maximum that stands out by 3% of the highest. An initial-state shift is the depth of r²SCAN's 1s level with no hole, less the mean in the perfect cell. For that, the levels of the half of the atoms that lie furthest from the defect are aligned with the perfect cell's. The O is the hydroxyl's, or at a vacancy the one within 4 Å whose level the vacancy changes most, up or down. It's compared with the O at the same site of the perfect film. A film's spectrum would be the mean over all its O. The initial-state shifts aren't corrected for the charged defect's periodic images or background. In, Ga and Zn count as bonded to O within 2.65, 2.35 and 2.5 Å, and to H within 2.45, 2.2 and 2.25, and H to O within 1.3.", "film's_making": "The film is modelled by 8 cubic, periodic and stoichiometric cells of 168 atoms, with no surface and no hydrogen of their own. A learned potential cooled each from a melt, at 10 K/ps from 1,900 to 700 K, in a swollen box that it then released, which left it less dense, with wider voids. r²SCAN relaxed the cells to zero pressure, though a cube keeps a shear stress of about 1 GPa, and aged them: it put a vacancy (neutral, and +2) or a proton at each O, or a hydride beside each metal atom, relaxed, undid that and relaxed again, and kept any form that was over 0.04 eV lower with no O–O or metal–metal bond. A wider search can still find lower ones. A sputtered or ALD film isn't made so, and its structure may differ.", "known_errors": "At three sites in r²SCAN with a whole hole, a 3×3×3 mesh in place of the four k-points changed the cross-section by 1% on average, and moved the edge and peaks by at most 0.1 eV, though a faint peak can come or go. No larger cell was tried, and no second code has repeated a spectrum.", "lab_check": "Six measured peaks of crystalline β-Ga₂O₃, In₂O₃ and Mg(OH)₂ were compared with our nearest ones. On the scale that we had fixed beforehand, from the highest peaks of ZnO and MgO, r²SCAN's with a whole hole were 1.0 eV off on average, or 30% of the peaks' spacing, which misses our bar of 15%. That matched different peaks of MgO, so after seeing the spectra we set the scale here on ZnO alone. On it the miss is 0.5 eV (15%) with a whole hole in either functional, which is no fresh test. Half a hole does as well on the oxides, but gives no separate first peak in the hydroxide. The heights weren't checked, and we found no measured spectrum of a film like these or of a defect.", "series": "O K edges: added H atoms in amorphous InGaZnO₄ of low density (5.53 g/cm³)", "cell": {"name": "cell 5, site 166", "atoms_with_no_defect": "In24 Ga24 Zn24 O96", "side_Å": 13.09, "film's_density_g/cm³": 5.53}, "charge": "+1", "hydrogen_is": "a hydroxyl", "atoms_within_4_Å_of_the_defect_or_described_below,_by_their_numbers_in_this_cell,_xyz_in_Å": "H 168: 0.00 0.00 0.00; O 141: 0.08 -0.31 -0.91; O 157: 1.56 1.54 1.21; In 16: 0.07 -2.42 -0.77; Zn 62: 1.96 -0.07 -1.69; O 125: -0.22 -2.31 1.30; Zn 48: 0.59 0.69 2.68; O 145: -1.12 2.22 1.44; Ga 43: 0.50 2.87 0.44; O 166: -0.61 2.79 -1.12; Zn 52: -0.37 1.65 -2.66; Zn 69: -2.43 2.24 -0.16; O 135: -1.20 0.08 3.26; O 111: 1.97 -2.11 -1.97; O 112: 1.25 0.74 -3.24; O 73: 3.50 0.57 -0.79; Zn 55: -2.57 1.08 2.39; O 164: 1.67 -0.98 3.22; Ga 39: 3.20 1.97 0.35; Ga 28: 1.04 -2.60 2.60; O 109: -3.66 1.12 0.81", "about_this_form": ["A wider search in r²SCAN has since found a lower form at this site and charge."], "O": "atom 141", "is": "a hydroxyl's O", "neighbours_(and_how_many_O_each_metal_has)": "Zn at 2.05 Å (4 O), In at 2.12 Å (5 O); H at 0.967 Å", "from_the_defect_Å": 0.97, "in_the_perfect_film": "Zn at 1.96 Å (4 O), Zn at 1.98 Å (4 O), In at 2.06 Å (5 O)", "moved_from_there_Å": 0.13, "initial-state_shift_in_r²SCAN_eV": 0.78, "of_which_the_change_from_the_perfect_film_eV": 1.49, "absorption_in_the_perfect_film": {"cross-section_in_Mb_at_every_0.5_eV_from_528_eV": {"r²SCAN, whole hole": "0.00 0.00 0.00 0.02 0.08 0.20 0.37 0.52 0.57 0.64 0.70 0.73 0.77 0.77 0.73 0.69 0.65 0.60 0.56 0.57 0.53 0.49 0.51 0.52 0.54 0.61 0.65 0.55 0.41 0.40 0.40 0.38 0.39 0.38 0.37 0.35 0.37 0.39 0.40 0.41 0.39", "r²SCAN, half a hole": "0.00 0.00 0.01 0.05 0.12 0.23 0.39 0.50 0.57 0.66 0.70 0.76 0.86 0.86 0.82 0.85 0.82 0.75 0.73 0.68 0.60 0.60 0.61 0.58 0.66 0.78 0.80 0.62 0.53 0.52 0.49 0.49 0.48 0.46 0.43 0.42 0.42 0.42 0.44 0.44 0.41", "LAK, whole hole": "0.00 0.00 0.00 0.03 0.10 0.23 0.42 0.55 0.57 0.65 0.70 0.73 0.77 0.78 0.74 0.66 0.59 0.55 0.53 0.54 0.50 0.47 0.49 0.50 0.53 0.59 0.61 0.52 0.41 0.40 0.40 0.39 0.39 0.37 0.35 0.34 0.36 0.38 0.39 0.39 0.37"}, "peaks_in_eV_(and_Mb)": {"r²SCAN, whole hole": "534.3 (0.78), 540.9 (0.65)", "r²SCAN, half a hole": "534.2 (0.87), 535.6 (0.85), 540.8 (0.82)", "LAK, whole hole": "534.4 (0.78), 540.8 (0.61)"}, "edge_eV": {"r²SCAN, whole hole": 530.67, "r²SCAN, half a hole": 530.56, "LAK, whole hole": 530.56}, "mean_energy_eV": {"r²SCAN, whole hole": 538.36, "r²SCAN, half a hole": 538.49, "LAK, whole hole": 538.26}}, "absorption_with_the_defect": {"cross-section_in_Mb_at_every_0.5_eV_from_528_eV": {"r²SCAN, whole hole": "0.00 0.00 0.00 0.00 0.00 0.00 0.00 0.01 0.06 0.17 0.31 0.52 0.73 1.05 1.33 1.28 1.11 0.84 0.66 0.69 0.70 0.63 0.56 0.57 0.65 0.68 0.66 0.64 0.64 0.63 0.55 0.48 0.40 0.34 0.34 0.36 0.39 0.41 0.40 0.35 0.33", "r²SCAN, half a hole": "0.00 0.00 0.00 0.00 0.00 0.00 0.00 0.02 0.06 0.15 0.28 0.40 0.47 0.59 0.75 0.99 1.18 1.04 0.90 0.91 0.87 0.75 0.66 0.69 0.75 0.78 0.77 0.79 0.85 0.89 0.83 0.69 0.51 0.43 0.43 0.45 0.46 0.47 0.45 0.41 0.39", "LAK, whole hole": "0.00 0.00 0.00 0.00 0.00 0.00 0.00 0.01 0.08 0.19 0.33 0.57 0.84 1.19 1.35 1.18 1.01 0.77 0.63 0.69 0.67 0.60 0.54 0.54 0.62 0.65 0.63 0.61 0.61 0.59 0.53 0.46 0.39 0.34 0.35 0.38 0.40 0.40 0.39 0.34 0.31"}, "peaks_in_eV_(and_Mb)": {"r²SCAN, whole hole": "535.1 (1.34), 537.7 (0.71), 540.5 (0.68), 546.7 (0.41)", "r²SCAN, half a hole": "536.0 (1.18), 542.4 (0.89), 546.6 (0.47)", "LAK, whole hole": "534.9 (1.36), 537.7 (0.70), 540.4 (0.65), 546.5 (0.40)"}, "edge_eV": {"r²SCAN, whole hole": 532.82, "r²SCAN, half a hole": 532.91, "LAK, whole hole": 532.76}, "mean_energy_eV": {"r²SCAN, whole hole": 539.1, "r²SCAN, half a hole": 539.79, "LAK, whole hole": 539.01}}, "change_from_the_perfect_film_eV": {"edge": {"r²SCAN, whole hole": 2.15, "r²SCAN, half a hole": 2.35, "LAK, whole hole": 2.2}, "mean energy": {"r²SCAN, whole hole": 0.74, "r²SCAN, half a hole": 1.3, "LAK, whole hole": 0.75}}, "run_times": ["r²SCAN ground state, with core levels and field gradients, in VASP, 2 runs (168 to 169 atoms): 653 to 857 s each on 16 vCPUs (AMD EPYC, Intel Xeon).", "r²SCAN single point with a core hole, and its absorption at that density, in VASP, 2 runs (168 to 169 atoms): 2,999 to 5,802 s each on 16 vCPUs (AMD EPYC).", "r²SCAN single point with half a core hole, and its absorption at that density, in VASP, 2 runs (168 to 169 atoms): 2,131 to 2,395 s each on 16 vCPUs (AMD EPYC, Intel Xeon).", "LAK single point with a core hole, and its absorption at that density, in VASP, 2 runs (168 to 169 atoms): 2,474 to 2,494 s each on 16 vCPUs (AMD EPYC).", "LAK ground state, with core levels and field gradients, in VASP, 2 runs (168 to 169 atoms): 580 to 851 s each on 16 vCPUs (AMD EPYC, Intel Xeon)."]}